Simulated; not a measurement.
{"formula": "Ca6RuTe2", "space_group": "P-62m", "property": "Bader charges", "method": {"name": "r²SCAN+rVV10, with Bader's analysis of the density", "program": "our DFT code", "known_error": "In our tests on over 100 crystals, our DFT code's and VASP's mean charges of an element differed by 0.01 e in the median, and by about 0.3 e at most, in perchlorates, where our DFT code's match a calculation with all the electrons."}, "notes": ["Sites are numbered by element in the order of the structure's list, and are given only where an element's atoms differ by 0.05 e or more.", "A Bader charge is not an oxidation state: in a salt it's usually smaller, and in an alloy it also counts how the atoms share the space.", "Our own script averages the atoms' charges, and gives any maximum of the density on a bond between two like atoms of a non-metal or metalloid to those atoms.", "Electrons between the atoms, as in an electride, count as an atom's unless the density has a maximum there.", "The values leave out spin–orbit coupling."], "caution": "The crystal's structure or ground state is in some doubt; see the notes after the results.", "structure": {"cell": {"a": 8.308, "c": 4.431}, "sites": [["Ca", "3f", 0.3942, 0, 0], ["Ca", "3g", 0.7649, 0, 0.5], ["Ru", "1a", 0, 0, 0], ["Te", "2d", "1/3", "2/3", 0.5]], "relaxed_in": "r²SCAN+rVV10", "starting_structure": "a calculated one from the Alexandria database"}, "values": {"mean_charges_e": {"Ca": 1.23, "Ru": -3.86, "Te": -1.76}, "charges_of_unlike_sites_e": {"Ca1": 1.29, "Ca2": 1.17}, "mean_basin_volumes_Å3": {"Ca": 16.9, "Ru": 62.0, "Te": 50.8}}, "ground_state": {"method": "r²SCAN+rVV10", "program": "our DFT code", "energy_above_hull_meV_per_atom": 118, "magnetic_order": "ferromagnetic", "kind_of_order_is_decided_in_this_method": false}, "notes_on_the_results": {"notes": ["The remaining notes are on the crystal's structure and ground state.", "The magnetic order is undecided, since the lowest states are too close to rank with confidence. DFT often gives a metal weak moments that the real one lacks, so this one's may not be real."]}, "run_times": {"this_property": ["Our DFT code, r²SCAN+rVV10 single point with Bader charges, 2 runs (9 atoms, 396 k-points, spin-polarised): 81 s to 1.9 min each on 16 vCPUs (Intel Xeon)."]}}